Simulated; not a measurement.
{"material": "In₀.₅Al₀.₅P/Ge on GaAs(110)", "family": "junctions between semiconductors of different families", "design": {"substrate": "GaAs", "face": "110", "first": "In0.5Al0.5P", "second": "Ge"}, "junction": "In₀.₅Al₀.₅P/Ge on GaAs(110)", "substrate": "GaAs", "face": "110", "method": "VASP 6.6.1. Each layer is strained to the substrate's lattice and relaxed in r²SCAN+rVV10. Its band edges are HSE06's, plus the shift that spin–orbit coupling gives the valence edge in r²SCAN. A superlattice of the two, relaxed in r²SCAN, lines them up. An alloy's conduction edge is the centre of its lowest unfolded valley. In the first layer, high levels have a lower weight in that centre, which falls to nothing between 1.2 and 1.6 eV above the mean energy of the lower half of the valley's weight. In the first layer, the small cell gives only each valley's mean over its equivalent points, which is split as the same strain splits it in the parent crystals, by their HSE06 runs. A parent with no gap, or with no run under this sign of strain, takes a similar crystal's splitting. An alloy's valence edge comes from the centre of its cell's three top levels, split again by the standard three-band formula, with its parents' calculated splitting under this strain and the cell's own strength of spin–orbit coupling.", "check_against_measurements": {"summary": "Against 14 measured junctions between families, the barrier for holes missed by 0.38 eV on average and by up to 0.75. Ten have germanium or its tin alloy as one side, six of them from one laboratory, and all ten steps came out too large in size. Only two join a III–V to a II–VI, and both came out about 0.2 eV too small. The other two, with silicon and copper chloride, came out 0.6 eV too small, and silicon-rich layers were left out of these rules after that was seen. Ten were measured on (001), where the offset depends on the interface's make-up, and all were calculated on (110). Barriers for electrons missed by 0.34 on average, their changes were no better than predicting none, and the gaps weren't scored.", "properties": {"barrier for holes": {"bar": "missed, with values 0.38 eV off on average against a bar of 0.34, though its error in a change is 0.17 where predicting no change has 0.49", "least_change_taken_as_resolved": "0.65 eV"}}, "failed": {"barrier for electrons": "an error in a change of 0.34 eV, against a bar of 0.17 and 0.33 for predicting no change"}}, "limits": "The atoms are at rest and the interfaces abrupt. Each layer is taken as coherent and uniform, whether or not it could be grown so. This method's gaps are mostly too small, by up to about 0.3 eV in cubic III–V compounds, 0.5 in cubic II–VI ones and 0.9 in ZnO, so it can close a narrow gap that is really open. Real interfaces between families mix and dope each other, which is left out. Against the centre of the top levels in cells of 256 atoms, in r²SCAN without spin–orbit coupling, an alloy's valence edge was mostly within 0.04 eV, but up to 0.12 too low in alloys of very unlike anions, whose highest, partly localised level lay up to 0.18 above it. The small cell also mixes the valleys, so the conduction edge can lie 0.3 eV or more above the cell's lowest level, and is then uncertain by about 0.1. The check against measurements was made without the lower weight of high levels or the parents' splitting of the valleys, so it doesn't test those steps.", "definition": "A barrier is the step in energy that a carrier meets in passing from the first layer into the second, as the mean of the superlattice's two interfaces. For electrons it is the second layer's conduction edge less the first's, and for holes the first layer's valence edge less the second's.", "barriers_eV": {"HSE06": {"electrons": -0.197, "holes": -1.257}, "HSE06 with spin–orbit coupling": {"electrons": -0.197, "holes": -1.332}}, "alignment_as_calculated": "of type I, with both carriers in the second layer, though its smaller barrier is near enough to zero for the method's error to change the type", "first_layer": {"material": "In0.5Al0.5P", "cell": "one special quasirandom structure of 32 atoms", "unstrained_a_by_Vegards_law_A": 5.674, "mean_strain_in_plane_percent": -0.41, "strain_along_growth_axis_percent": 0.04, "mean_tensile_stress_in_plane_GPa": -0.4, "mean_bond_lengths_A": {"Al–P": 2.375, "In–P": 2.532}, "band_gap_eV": {"HSE06": 2.26, "HSE06 with spin–orbit coupling": 2.24}, "HSE06_valleys_above_conduction_edge_eV": {"X": [0.03, 0.03, 0.0], "Δ": [0.14, 0.14, 0.11], "Γ": [0.38], "L": [0.57, 0.57, 0.5, 0.5]}, "splitting_of_top_two_valence_bands_from_its_parents_under_this_strain_eV": 0.027, "small_cells_own_highest_level_above_the_valence_edge_eV": 0.026, "structure_before_relaxing": {"cell_A": [[7.992, 0.0, 0.0], [0.0, 11.302, 0.0], [0.0, 0.0, 8.044]], "symbols": ["In", "P", "In", "P", "Al", "P", "In", "P", "In", "P", "In", "P", "In", "P", "Al", "P", "Al", "P", "In", "P", "Al", "P", "Al", "P", "In", "P", "Al", "P", "Al", "P", "Al", "P"], "positions_A": [[0.0, 0.0, 1.005], [0.0, 1.413, 3.016], [1.998, 2.826, 3.016], [1.998, 4.238, 1.005], [0.0, 0.0, 5.027], [0.0, 1.413, 7.038], [1.998, 2.826, 7.038], [1.998, 4.238, 5.027], [0.0, 5.651, 1.005], [0.0, 7.064, 3.016], [1.998, 8.476, 3.016], [1.998, 9.889, 1.005], [0.0, 5.651, 5.027], [0.0, 7.064, 7.038], [1.998, 8.476, 7.038], [1.998, 9.889, 5.027], [3.996, 0.0, 1.005], [3.996, 1.413, 3.016], [5.994, 2.826, 3.016], [5.994, 4.238, 1.005], [3.996, 0.0, 5.027], [3.996, 1.413, 7.038], [5.994, 2.826, 7.038], [5.994, 4.238, 5.027], [3.996, 5.651, 1.005], [3.996, 7.064, 3.016], [5.994, 8.476, 3.016], [5.994, 9.889, 1.005], [3.996, 5.651, 5.027], [3.996, 7.064, 7.038], [5.994, 8.476, 7.038], [5.994, 9.889, 5.027]]}, "structure_after_relaxing": {"cell_A": [[7.992, 0.0, 0.0], [0.0, 11.302, 0.0], [0.0, 0.0, 8.028]], "symbols": ["In", "P", "In", "P", "Al", "P", "In", "P", "In", "P", "In", "P", "In", "P", "Al", "P", "Al", "P", "In", "P", "Al", "P", "Al", "P", "In", "P", "Al", "P", "Al", "P", "Al", "P"], "positions_A": [[-0.037, -0.052, 0.966], [0.001, 1.291, 3.117], [2.036, 2.773, 3.048], [1.996, 4.236, 1.006], [-0.033, -0.045, 5.049], [-0.107, 1.407, 6.909], [2.035, 2.773, 6.989], [2.103, 4.352, 5.019], [-0.038, 5.708, 0.966], [-0.106, 7.181, 3.009], [2.036, 8.535, 3.047], [2.105, 9.888, 0.896], [-0.037, 5.708, 5.052], [0.001, 7.294, 7.023], [2.031, 8.537, 6.992], [1.998, 10.0, 5.133], [4.028, -0.058, 0.971], [3.998, 1.179, 3.01], [5.959, 2.774, 3.047], [5.992, 4.121, 0.897], [4.027, -0.051, 5.048], [4.109, 1.294, 7.022], [5.961, 2.774, 6.993], [5.88, 4.236, 5.132], [4.031, 5.709, 0.967], [4.11, 7.065, 3.118], [5.962, 8.524, 3.042], [5.88, 9.775, 1.003], [4.027, 5.704, 5.049], [3.998, 7.178, 6.91], [5.963, 8.531, 6.993], [5.992, 9.887, 5.019]]}}, "second_layer": {"material": "Ge", "cell": "four atoms", "unstrained_a_by_Vegards_law_A": 5.65, "mean_strain_in_plane_percent": 0.02, "strain_along_growth_axis_percent": 0.04, "mean_tensile_stress_in_plane_GPa": -0.0, "mean_bond_lengths_A": {"Ge–Ge": 2.447}, "band_gap_eV": {"HSE06": 0.806, "HSE06 with spin–orbit coupling": 0.711}, "HSE06_valleys_above_conduction_edge_eV": {"L": [0.0, 0.0, -0.0, -0.0], "Γ": [0.08], "Δ": [0.24, 0.24, 0.24], "X": [0.44, 0.44, 0.44]}, "r2SCAN_splitting_of_top_two_valence_bands_eV": 0.002, "structure_before_relaxing": {"cell_A": [[3.996, 0.0, 0.0], [0.0, 5.651, 0.0], [0.0, 0.0, 3.995]], "symbols": ["Ge", "Ge", "Ge", "Ge"], "positions_A": [[0.0, 0.0, 0.999], [0.0, 1.413, 2.996], [1.998, 2.826, 2.996], [1.998, 4.238, 0.999]]}, "structure_after_relaxing": {"cell_A": [[3.996, 0.0, 0.0], [0.0, 5.651, 0.0], [0.0, 0.0, 3.997]], "symbols": ["Ge", "Ge", "Ge", "Ge"], "positions_A": [[0.0, 0.0, 0.999], [-0.0, 1.413, 2.998], [1.998, 2.826, 2.998], [1.998, 4.238, 0.999]]}}, "superlattice_before_relaxing": {"cell_A": [[7.992, 0.0, 0.0], [0.0, 11.302, 0.0], [0.0, 0.0, 32.043]], "symbols": ["In", "P", "In", "P", "Al", "P", "In", "P", "In", "P", "In", "P", "In", "P", "Al", "P", "Al", "P", "In", "P", "Al", "P", "Al", "P", "In", "P", "Al", "P", "Al", "P", "Al", "P", "In", "P", "In", "P", "Al", "P", "In", "P", "In", "P", "In", "P", "In", "P", "Al", "P", "Al", "P", "In", "P", "Al", "P", "Al", "P", "In", "P", "Al", "P", "Al", "P", "Al", "P", "Ge", "Ge", "Ge", "Ge", "Ge", "Ge", "Ge", "Ge", "Ge", "Ge", "Ge", "Ge", "Ge", "Ge", "Ge", "Ge", "Ge", "Ge", "Ge", "Ge", "Ge", "Ge", "Ge", "Ge", "Ge", "Ge", "Ge", "Ge", "Ge", "Ge", "Ge", "Ge", "Ge", "Ge", "Ge", "Ge", "Ge", "Ge", "Ge", "Ge", "Ge", "Ge", "Ge", "Ge", "Ge", "Ge", "Ge", "Ge", "Ge", "Ge", "Ge", "Ge", "Ge", "Ge", "Ge", "Ge", "Ge", "Ge", "Ge", "Ge", "Ge", "Ge", "Ge", "Ge"], "positions_A": [[7.955, 11.25, 0.966], [0.001, 1.291, 3.117], [2.036, 2.773, 3.048], [1.996, 4.236, 1.006], [7.959, 11.257, 5.049], [7.885, 1.407, 6.909], [2.035, 2.773, 6.989], [2.103, 4.352, 5.019], [7.954, 5.708, 0.966], [7.886, 7.181, 3.009], [2.036, 8.535, 3.047], [2.105, 9.888, 0.896], [7.955, 5.708, 5.052], [0.001, 7.294, 7.023], [2.031, 8.537, 6.992], [1.998, 10.0, 5.133], [4.028, 11.244, 0.971], [3.998, 1.179, 3.01], [5.959, 2.774, 3.047], [5.992, 4.121, 0.897], [4.027, 11.251, 5.048], [4.109, 1.294, 7.022], [5.961, 2.774, 6.993], [5.88, 4.236, 5.132], [4.031, 5.709, 0.967], [4.11, 7.065, 3.118], [5.962, 8.524, 3.042], [5.88, 9.775, 1.003], [4.027, 5.704, 5.049], [3.998, 7.178, 6.91], [5.963, 8.531, 6.993], [5.992, 9.887, 5.019], [7.955, 11.25, 8.993], [0.001, 1.291, 11.145], [2.036, 2.773, 11.076], [1.996, 4.236, 9.033], [7.959, 11.257, 13.077], [7.885, 1.407, 14.936], [2.035, 2.773, 15.017], [2.103, 4.352, 13.046], [7.954, 5.708, 8.994], [7.886, 7.181, 11.036], [2.036, 8.535, 11.075], [2.105, 9.888, 8.923], [7.955, 5.708, 13.08], [0.001, 7.294, 15.05], [2.031, 8.537, 15.02], [1.998, 10.0, 13.16], [4.028, 11.244, 8.999], [3.998, 1.179, 11.037], [5.959, 2.774, 11.075], [5.992, 4.121, 8.925], [4.027, 11.251, 13.075], [4.109, 1.294, 15.05], [5.961, 2.774, 15.021], [5.88, 4.236, 13.16], [4.031, 5.709, 8.995], [4.11, 7.065, 11.145], [5.962, 8.524, 11.07], [5.88, 9.775, 9.031], [4.027, 5.704, 13.077], [3.998, 7.178, 14.937], [5.963, 8.531, 15.021], [5.992, 9.887, 13.047], [0.0, 0.0, 17.055], [0.0, 1.413, 19.053], [1.998, 2.826, 19.053], [1.998, 4.238, 17.055], [0.0, 0.0, 21.051], [0.0, 1.413, 23.05], [1.998, 2.826, 23.05], [1.998, 4.238, 21.051], [0.0, 0.0, 25.048], [0.0, 1.413, 27.047], [1.998, 2.826, 27.047], [1.998, 4.238, 25.048], [0.0, 0.0, 29.045], [0.0, 1.413, 31.043], [1.998, 2.826, 31.043], [1.998, 4.238, 29.045], [0.0, 5.651, 17.055], [0.0, 7.064, 19.053], [1.998, 8.477, 19.053], [1.998, 9.889, 17.055], [0.0, 5.651, 21.051], [0.0, 7.064, 23.05], [1.998, 8.477, 23.05], [1.998, 9.889, 21.051], [0.0, 5.651, 25.048], [0.0, 7.064, 27.047], [1.998, 8.477, 27.047], [1.998, 9.889, 25.048], [0.0, 5.651, 29.045], [0.0, 7.064, 31.043], [1.998, 8.477, 31.043], [1.998, 9.889, 29.045], [3.996, 0.0, 17.055], [3.996, 1.413, 19.053], [5.994, 2.826, 19.053], [5.994, 4.238, 17.055], [3.996, 0.0, 21.051], [3.996, 1.413, 23.05], [5.994, 2.826, 23.05], [5.994, 4.238, 21.051], [3.996, 0.0, 25.048], [3.996, 1.413, 27.047], [5.994, 2.826, 27.047], [5.994, 4.238, 25.048], [3.996, 0.0, 29.045], [3.996, 1.413, 31.043], [5.994, 2.826, 31.043], [5.994, 4.238, 29.045], [3.996, 5.651, 17.055], [3.996, 7.064, 19.053], [5.994, 8.477, 19.053], [5.994, 9.889, 17.055], [3.996, 5.651, 21.051], [3.996, 7.064, 23.05], [5.994, 8.477, 23.05], [5.994, 9.889, 21.051], [3.996, 5.651, 25.048], [3.996, 7.064, 27.047], [5.994, 8.477, 27.047], [5.994, 9.889, 25.048], [3.996, 5.651, 29.045], [3.996, 7.064, 31.043], [5.994, 8.477, 31.043], [5.994, 9.889, 29.045]]}, "superlattice_after_relaxing": {"cell_A": [[7.992, 0.0, 0.0], [0.0, 11.302, 0.0], [0.0, 0.0, 32.043]], "symbols": ["In", "P", "In", "P", "Al", "P", "In", "P", "In", "P", "In", "P", "In", "P", "Al", "P", "Al", "P", "In", "P", "Al", "P", "Al", "P", "In", "P", "Al", "P", "Al", "P", "Al", "P", "In", "P", "In", "P", "Al", "P", "In", "P", "In", "P", "In", "P", "In", "P", "Al", "P", "Al", "P", "In", "P", "Al", "P", "Al", "P", "In", "P", "Al", "P", "Al", "P", "Al", "P", "Ge", "Ge", "Ge", "Ge", "Ge", "Ge", "Ge", "Ge", "Ge", "Ge", "Ge", "Ge", "Ge", "Ge", "Ge", "Ge", "Ge", "Ge", "Ge", "Ge", "Ge", "Ge", "Ge", "Ge", "Ge", "Ge", "Ge", "Ge", "Ge", "Ge", "Ge", "Ge", "Ge", "Ge", "Ge", "Ge", "Ge", "Ge", "Ge", "Ge", "Ge", "Ge", "Ge", "Ge", "Ge", "Ge", "Ge", "Ge", "Ge", "Ge", "Ge", "Ge", "Ge", "Ge", "Ge", "Ge", "Ge", "Ge", "Ge", "Ge", "Ge", "Ge", "Ge", "Ge"], "positions_A": [[7.963, 11.224, 1.001], [0.002, 1.159, 3.206], [2.035, 2.624, 3.039], [2.0, 4.08, 0.969], [7.959, 11.113, 5.116], [7.884, 1.272, 6.964], [2.033, 2.642, 6.983], [2.103, 4.221, 5.005], [7.976, 5.605, 0.962], [7.89, 7.041, 3.038], [2.033, 8.394, 3.072], [2.086, 9.806, 0.941], [7.952, 5.572, 5.084], [-0.0, 7.15, 7.062], [2.027, 8.394, 7.021], [1.996, 9.856, 5.165], [4.015, 11.167, 1.033], [3.995, 1.036, 3.093], [5.958, 2.624, 3.083], [5.992, 4.048, 0.976], [4.027, 11.101, 5.111], [4.108, 1.164, 7.061], [5.962, 2.64, 7.016], [5.876, 4.104, 5.158], [4.013, 5.615, 1.007], [4.108, 6.936, 3.177], [5.966, 8.382, 3.067], [5.898, 9.72, 1.061], [4.025, 5.574, 5.097], [3.995, 7.038, 6.962], [5.964, 8.387, 7.016], [5.994, 9.744, 5.048], [7.955, 11.118, 9.049], [0.001, 1.156, 11.206], [2.037, 2.633, 11.077], [1.995, 4.096, 9.036], [7.962, 11.112, 13.134], [7.898, 1.284, 15.004], [2.012, 2.739, 15.066], [2.103, 4.227, 13.026], [7.955, 5.57, 9.036], [7.886, 7.052, 11.079], [2.036, 8.4, 11.084], [2.103, 9.755, 8.942], [7.958, 5.568, 13.118], [-0.001, 7.118, 15.136], [2.019, 8.411, 15.055], [1.997, 9.846, 13.176], [4.026, 11.107, 9.025], [3.996, 1.036, 11.059], [5.956, 2.633, 11.078], [5.991, 3.988, 8.943], [4.024, 11.106, 13.092], [4.088, 1.255, 14.996], [5.976, 2.698, 15.035], [5.885, 4.105, 13.144], [4.027, 5.572, 9.046], [4.113, 6.939, 11.195], [5.963, 8.393, 11.069], [5.88, 9.643, 9.041], [4.026, 5.566, 13.121], [3.999, 7.031, 15.021], [5.975, 8.413, 15.014], [5.994, 9.744, 13.036], [-0.018, 0.047, 17.024], [-0.004, 1.553, 18.979], [1.995, 2.976, 19.055], [1.995, 4.377, 17.068], [0.003, 0.144, 20.991], [0.001, 1.551, 22.999], [2.0, 2.961, 23.052], [1.998, 4.368, 21.058], [-0.001, 0.139, 24.998], [0.0, 1.555, 26.991], [1.996, 2.97, 27.041], [1.999, 4.382, 25.041], [0.002, 0.15, 28.984], [-0.005, 1.515, 30.994], [2.026, 2.873, 31.005], [2.005, 4.375, 29.052], [-0.027, 5.755, 17.068], [-0.007, 7.211, 19.036], [1.997, 8.625, 19.029], [2.006, 9.95, 16.981], [0.002, 5.785, 21.022], [0.0, 7.21, 23.011], [2.0, 8.621, 23.029], [1.999, 10.028, 21.029], [-0.001, 5.793, 25.002], [0.001, 7.194, 27.0], [1.997, 8.613, 27.031], [1.999, 10.029, 25.032], [0.002, 5.795, 29.0], [0.002, 7.204, 30.982], [2.017, 8.583, 30.978], [2.004, 10.051, 29.018], [4.013, 0.052, 17.035], [4.0, 1.565, 18.985], [5.997, 2.984, 19.023], [5.995, 4.283, 16.955], [3.993, 0.147, 20.996], [3.996, 1.548, 23.012], [5.993, 2.962, 23.031], [5.995, 4.373, 21.034], [3.998, 0.141, 25.021], [3.997, 1.561, 27.019], [5.997, 2.971, 27.037], [5.994, 4.379, 25.03], [3.996, 0.161, 29.023], [4.005, 1.423, 31.116], [5.969, 2.876, 30.992], [5.988, 4.384, 29.046], [4.021, 5.749, 17.028], [4.002, 7.212, 19.005], [5.994, 8.625, 19.047], [5.985, 9.917, 16.982], [3.994, 5.784, 20.999], [3.997, 7.205, 22.995], [5.992, 8.623, 23.035], [5.993, 10.038, 21.036], [3.998, 5.794, 24.994], [3.996, 7.204, 26.989], [5.997, 8.612, 27.054], [5.995, 10.026, 25.046], [3.995, 5.794, 28.978], [3.997, 7.169, 30.978], [5.978, 8.58, 31.021], [5.989, 10.053, 29.049]]}, "run_times": ["r²SCAN+rVV10 relaxation of a strained layer in VASP, 2 runs (4 to 32 atoms): 121 to 1,237 s each on 16 vCPUs (AMD EPYC).", "r²SCAN and HSE06 levels of a strained layer in VASP, 2 runs (4 to 32 atoms): 413 to 1,017 s each on 16 vCPUs (AMD EPYC).", "r²SCAN levels of a strained layer, without and with spin–orbit coupling, in VASP, 2 runs (4 to 32 atoms): 45 to 314 s each on 16 vCPUs (AMD EPYC).", "r²SCAN relaxation of the superlattice in VASP (128 atoms): 2,930 s on 60 vCPUs (AMD EPYC)."]}